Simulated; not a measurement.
{"formula": "Y3As2Te", "space_group": "P-3m1", "property": "orbital make-up of the electronic states", "method": {"name": "r²SCAN+rVV10, with Löwdin's projections of the states", "program": "our DFT code", "known_error": "In our tests on 61 crystals, our DFT code and VASP agreed within 0.05 eV on a centre and 1 point on a share nine times in ten, but another choice of orbitals often changes a share by 10 to 60% of itself, and typically moves a centre by 0.1 eV, or by 0.3 for an early metal's d and 0.7 for a metal's p."}, "notes": ["Our DFT code projects the states on free atoms' orbitals, made orthogonal by Löwdin's method, and our own script averages over energy, so counts and shares are approximate.", "A shell's centre is the mean energy of the middle 80% of its filled states, over all its element's atoms, and its marks are the means around their 10% and 90% points. Its count includes its share of the bonds, so a formally empty shell has one too.", "Energies are from the Fermi level, and states are counted down to −17 eV. A shell may have gaps between its marks, so its centre is a mean and needn't be a level. Weight in a distant band can pull a mark far out, and the centre too.", "Densities of states are of both spins, and are converged to about 5%, except beside narrow peaks and in dips. Those at the Fermi level are averaged over about 0.1 eV, so beside a steep edge they take in its tail.", "The rest of the states lies in shells that aren't named, such as most elements' outer s, or in no orbital, as between the atoms. Most metals' empty p shells aren't projected on, so their neighbours' counts and shares take in part of that weight.", "The d shell of Y is wide enough to take in part of the neighbours' states, so its weight in the filled states and at the Fermi level can be too high.", "These states are calculated without spin–orbit coupling, which would split Te 5p."], "structure": {"cell": {"a": 4.162, "c": 10.361}, "sites": [["Y", "1a", 0, 0, 0], ["Y", "2d", "1/3", "2/3", 0.3051], ["As", "2d", "1/3", "2/3", 0.8398], ["Te", "1b", 0, 0, 0.5]], "relaxed_in": "r²SCAN+rVV10", "starting_structure": "a calculated one from the Open Quantum Materials Database"}, "values": {"filled_shells": {"Y 4d": {"electrons_per_atom": 2.0, "centre_eV": null, "lower_mark_eV": null, "upper_mark_eV": -0.8}, "As 4s": {"electrons_per_atom": 1.5, "centre_eV": -11.26, "lower_mark_eV": -11.6, "upper_mark_eV": -10.9}, "As 4p": {"electrons_per_atom": 4.0, "centre_eV": -3.19, "lower_mark_eV": -4.5, "upper_mark_eV": -2.3}, "Te 5s": {"electrons_per_atom": 1.6, "centre_eV": -12.51, "lower_mark_eV": -12.9, "upper_mark_eV": -11.9}, "Te 5p": {"electrons_per_atom": 4.6, "centre_eV": -4.13, "lower_mark_eV": -5.4, "upper_mark_eV": -2.7}}, "states_at_the_fermi_level_per_eV_per_atom": 0.23, "mean_states_per_eV_per_atom_in_ranges_from_the_fermi_level": {"−1.5 to 0 eV": 0.12, "−0.3 to 0 eV": 0.21, "0 to 0.3 eV": 0.26, "0 to 1.5 eV": 0.53}, "shares_at_the_fermi_level_percent": {"Y 4d": 85, "As 4p": 7, "Te 5p": 4, "the rest": 4}, "states_at_the_fermi_level_per_eV_per_atom_of_its_element": {"Y 4d": 0.38, "As 4s": 0.001, "As 4p": 0.044, "Te 5s": 0.003, "Te 5p": 0.051}}, "ground_state": {"method": "r²SCAN+rVV10", "program": "our DFT code", "energy_above_hull_meV_per_atom": 1, "magnetic_order": "none"}, "notes_on_the_results": {"notes": ["Part of Y 4d lies far down, among the s bands, which pull its lower mark down to −9.4 eV, and can pull its centre too, which comes out at −3.55 eV, so neither is given as a value.", "Within 1.5 eV of the Fermi level the density of states, per eV and atom and averaged over about 0.1 eV, is highest (0.91) at +1.35 eV. Within 1.5 eV of the Fermi level it is lowest (0.011) at −1.25 eV."]}, "run_times": {"this_property": ["Our DFT code, r²SCAN+rVV10 single point with density of states (6 atoms, 400 k-points, 2,268-point k-mesh for the density of states): 13 s on 16 vCPUs (AMD EPYC)."]}}